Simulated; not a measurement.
{"formula": "ZrP2S6", "space_group": "R3", "property": "spin–orbit splittings at the band edges", "method": {"name": "r²SCAN with spin–orbit coupling", "program": "our DFT code", "known_error": "In our tests on 11 semiconductors with no atom heavier than tellurium, r²SCAN's split-off energies were typically 5% under the measured ones (in Carrier and Wei, arXiv:cond-mat/0403409), while its gaps are usually too narrow, and its spin splittings have had only one test against measurement (Sakano et al., arXiv:1205.3005)."}, "notes": ["The bands, and so the gap, were made self-consistent with spin–orbit coupling, with no atom moved.", "Coordinates of k are in the reciprocal axes of the conventional cell.", "The remaining notes are on the crystal's structure and ground state.", "The gap in r²SCAN+rVV10 is typically 20 to 30% too narrow, by our tests."], "caution": "The crystal's structure or ground state is in some doubt; see the notes after the results.", "structure": {"cell": {"a": 6.161, "c": 19.388}, "sites": [["Zr", "3a", 0, 0, 0], ["P", "3a", 0, 0, 0.2763], ["P", "3a", 0, 0, 0.3894], ["S", "9b", 0.0316, 0.3372, 0.0848], ["S", "9b", 0.0341, 0.699, 0.9143]], "relaxed_in": "r²SCAN+rVV10", "starting_structure": "a calculated one from the Alexandria database"}, "values": {"r²SCAN_gap_without_the_coupling_eV": 2.11, "r²SCAN_gap_with_the_coupling_eV": 2.09, "valence_top_at": "near k = (0.6, −0.31, 1.04)", "conduction_bottom_at": "near k = (0.25, 0.25, 0)", "valence_spin_splitting_meV": 9, "conduction_spin_splitting_meV": 35}, "ground_state": {"method": "r²SCAN+rVV10", "program": "our DFT code", "energy_above_hull_meV_per_atom": 11, "magnetic_order": "none"}, "repeats": [{"of": "a study of the band edges with spin–orbit coupling", "report": ["VASP calculated the crystal again in r²SCAN with spin–orbit coupling, self-consistently and with no atom moved. VASP's levels were taken at the k-points of our DFT code's edges. The bands without the coupling are our DFT code's, and so is the finding of which levels have opposed spins.", "Band gap with the coupling: 2.09 eV, indirect, from a point near k = (0.6, −0.31, 1.04) to a point near k = (0.25, 0.25, 0). Here k is in the reciprocal axes of the conventional cell.", "Without the coupling, neither edge is a threefold level that lies clear of the other bands, so no split-off energy is given.", "Spins at the valence edge: the band's two branches lie 9.3 meV apart. The edge is a valley away from the k-points at which time reversal makes them meet, so it has no linear coefficient.", "Spins at the conduction edge: the band's two branches lie 35 meV apart. The edge is a valley away from the k-points at which time reversal makes them meet, so it has no linear coefficient."]}], "notes_on_the_results": {"notes": ["Without the coupling, neither edge is a threefold level that lies clear of the other bands, so no split-off energy is given.", "Spins at the valence edge: the band's two branches lie 9.2 meV apart. The edge is a valley away from the k-points at which time reversal makes them meet, so it has no linear coefficient.", "Spins at the conduction edge: the band's two branches lie 35 meV apart. The edge is a valley away from the k-points at which time reversal makes them meet, so it has no linear coefficient. Of such points the band comes nearest to the edge at the zone-boundary point k = (0.5, 0, 0.5), 173 meV higher, near which its branches part by 2αk, with α of 0.31 eV Å roughly along [1 3 0], 0.19 roughly along [3 0 1], and next to nothing at right angles to both.", "The remaining notes are on the crystal's structure and ground state.", "The crystal lies 11 meV per atom above another structure of this formula, one from the Materials Project in space group P4_2/m."]}, "run_times": {"this_property": ["Our DFT code, r²SCAN single point, 2 runs (9 atoms): 4 s (4×4×4 k-mesh) and 12 s (200 k-points) on 4 vCPUs (AMD EPYC).", "Our DFT code, r²SCAN single point with band energies, 3 runs (9 atoms, 4×4×4 k-mesh): from 11 s (bands at 39 k-points) to 14 s (bands at 65 k-points) on 4 vCPUs (AMD EPYC), summing to 36 s.", "Our DFT code, r²SCAN+SOC single point with band energies (9 atoms, 4×4×4 k-mesh, with a search for the band edges over many further k-points): 17 s on 16 vCPUs (AMD EPYC).", "Together these used 8.0 vCPU-minutes."]}}